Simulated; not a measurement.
{"formula": "Li7PaSe6", "space_group": "R3", "property": "effective masses", "method": {"name": "r²SCAN without spin–orbit coupling or phonons, as the bare bands' conductivity masses, averaged over each edge's carriers at 300 K", "program": "The DFT code and BoltzTraP2 26.3.1"}, "notes": ["A carrier's mass is the harmonic mean over directions.", "The distance to the next band is the least at one k-point, among the states within 0.1 eV of the edge.", "A density-of-states mass gives the effective density of states at 300 K, and can lie under the conductivity mass where a band isn't parabolic.", "Values are capped at 50 mₑ. A heavier mass is only rough, and the interpolation's noise can make it far too light.", "In reality an actinide's 5f bands are much changed by spin–orbit coupling and by correlation, which are left out, so the figures for any edge that is made of them are only a rough guide.", "Coordinates of k are in the reciprocal axes of the conventional cell.", "The remaining notes are on the crystal's structure and ground state.", "Few compounds of Pa have been made, so a missing competing phase is likelier than usual.", "The gap in r²SCAN is typically 20 to 30% too narrow, by our tests.", "With spin–orbit coupling a gap in r²SCAN is usually too narrow, so it needn't be nearer the real one than the gap without."], "caution": "Some of these results are doubtful; see the notes after them.", "structure": {"cell": {"a": 7.285, "c": 19.712}, "sites": [["Li", "3a", 0, 0, 0], ["Li", "9b", 0.0038, 0.7035, 0.5521], ["Li", "9b", 0.0078, 0.3637, 0.4571], ["Pa", "3a", 0, 0, 0.338], ["Se", "9b", 0.0279, 0.6757, 0.0861], ["Se", "9b", 0.034, 0.3405, 0.9232]], "relaxed_in": "r²SCAN", "starting_structure": "a calculated one from the Alexandria database"}, "values": {"electron_mass_mₑ": "over 50", "electron_masses_by_direction_mₑ": {"in the ab plane": "over 50", "along c": "over 50"}, "electron_density_of_states_mass_mₑ": 37, "effective_density_of_conduction_states_at_300_K_per_cm3": 5.7e+21, "conduction_bottom_at": "zone-boundary point k = (0, 0.5, 1)", "distance_to_the_next_conduction_band_eV": 0.15, "hole_mass_mₑ": 3.8, "hole_masses_by_direction_mₑ": {"in the ab plane": 4.3, "along c": 3.0}, "hole_density_of_states_mass_mₑ": 12, "effective_density_of_valence_states_at_300_K_per_cm3": 1e+21, "valence_top_at": "near k = (0.18, −0.07, 0.67)", "distance_to_the_next_valence_band_eV": 0.0}, "ground_state": {"method": "r²SCAN", "program": "dft", "energy_above_hull_meV_per_atom": 19, "magnetic_order": "none"}, "notes_on_the_results": {"notes": ["The conduction band comes within 0.02 eV of its bottom at a point near k = (0.18, −0.07, 0.67) too.", "Electrons, whose edge lies at the zone-boundary point k = (0, 0.5, 1): 1200 mₑ in the ab plane and 2400 along c, with a harmonic mean of 1400. Their band comes within 0.02 eV of that edge at a point near k = (0.18, −0.07, 0.67), where the gap counts as direct. Their density-of-states mass, with all bands and valleys, is 37.3 mₑ. At the edge's own wavevector, the next band lies 0.23 eV higher. Among the states within 0.1 eV of the edge, that vertical distance falls to about 0.15 eV.", "HSE06 puts the conduction bottom at zone-boundary point k = (0, 0, 1.5), so the electrons' masses may differ from these."], "on_the_method": {"known_error": "We have no test on bands as narrow as its electrons' and holes', whose masses depend strongly on the functional, and whose real carriers often hop as small polarons."}}, "run_times": {"this_property": ["r²SCAN single point with band energies, 2 runs (14 atoms, 50 k-points): 15 s (bands at 1 k-point) and 23 s (bands at 40 k-points) on 4 vCPUs (Intel Xeon).", "r²SCAN single point with band energies, 5 runs (14 atoms, 50 k-points): from 13 s (bands at 54 k-points) to 29 s (bands at 320 k-points) on 16 vCPUs, summing to 1.8 min.", "BoltzTraP2, band interpolation and Boltzmann transport (14 atoms, 10 bands, 609 irreducible k-points): 30 s on 4 vCPUs (AMD EPYC).", "Together these used 33 vCPU-minutes."]}}